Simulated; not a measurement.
{"material": "amorphous Mg₂₉Zn₂₉Ga₂₃Hf₁₉ oxide", "nominal_atomic_percent": {"Ga": 9.98, "Hf": 8.24, "Mg": 12.58, "O": 56.62, "Zn": 12.58}, "how_its_cells_were_made": "The learned potential PET-MAD-S 1.6 cooled 6 melts of about 100 atoms (starting temperature 2900 to 4300 K) at 63 to 230 K/ps, with its pressure corrected to DFT's, to 45% of their starting temperature, and then to 300 K in a few ps. VASP, in r²SCAN+rVV10 without spin, then relaxed each glass's atoms and volume at 0 K. Springs kept the hot anions from pairing. So fast a quench leaves more disorder than a real glass has, and the composition may really crystallise or unmix.", "cell": "Number 5 of 6. One cell's values scatter about the glass's.", "atoms_in_the_cell": {"Ga": 10, "Hf": 8, "Mg": 12, "O": 55, "Zn": 12}, "structure": {"method": "A learned potential's quench, last relaxed in r²SCAN+rVV10 by our DFT code.", "cubic_cell_side_angstrom": 10.653, "positions_angstrom": {"Ga": [[5.43, 9.84, 9.5], [3.84, 4.29, 1.38], [5.46, 3.58, 7.31], [5.35, 8.83, 6.27], [3.37, 6.24, 3.47], [2.79, 3.51, 9.45], [5.71, 0.33, 3.17], [6.92, 7.0, 9.87], [6.17, 1.06, 5.75], [0.99, 4.66, 1.37]], "Hf": [[3.82, 7.32, 0.54], [8.87, 5.41, 3.69], [8.69, 7.86, 5.86], [0.74, 5.87, 6.11], [2.25, 8.44, 7.67], [0.75, 8.44, 4.05], [8.31, 5.22, 7.6], [0.68, 9.23, 0.41]], "Mg": [[3.68, 0.9, 7.97], [0.41, 5.78, 9.18], [6.35, 5.79, 1.9], [9.17, 10.0, 2.77], [0.59, 0.72, 8.7], [6.48, 8.13, 3.42], [7.81, 10.6, 8.07], [9.22, 7.07, 1.09], [1.89, 0.5, 5.57], [8.32, 2.55, 3.09], [0.5, 2.52, 3.86], [3.18, 0.92, 0.61]], "O": [[8.12, 5.78, 5.59], [8.83, 2.59, 1.13], [1.82, 6.15, 7.74], [7.89, 0.97, 6.32], [9.8, 6.72, 7.38], [4.85, 5.54, 0.48], [4.03, 7.69, 6.77], [2.26, 5.44, 4.83], [1.25, 0.61, 0.19], [10.41, 4.16, 6.79], [6.94, 0.18, 9.95], [7.91, 7.03, 2.75], [9.35, 4.78, 9.24], [0.21, 1.05, 6.57], [2.13, 2.16, 8.36], [9.69, 1.12, 3.43], [2.81, 10.2, 6.95], [1.47, 4.53, 10.21], [4.19, 0.33, 2.22], [2.64, 7.9, 3.73], [8.73, 9.08, 7.38], [10.27, 6.71, 4.55], [1.17, 3.0, 2.11], [0.11, 7.37, 10.34], [2.53, 5.76, 1.73], [3.93, 0.11, 9.68], [1.48, 10.31, 3.91], [2.05, 2.42, 5.13], [6.77, 8.15, 5.35], [1.07, 8.06, 6.09], [6.8, 6.36, 8.19], [7.57, 5.81, 0.43], [7.3, 3.48, 7.51], [7.07, 9.87, 2.55], [9.49, 10.41, 0.82], [5.9, 9.84, 7.71], [8.28, 8.2, 10.22], [2.55, 8.84, 1.09], [5.0, 4.37, 5.72], [4.24, 4.38, 3.17], [10.52, 8.48, 2.19], [0.83, 9.39, 8.9], [4.16, 4.31, 8.42], [7.25, 4.33, 2.94], [9.47, 9.26, 4.62], [3.24, 7.5, 9.35], [6.45, 1.85, 3.99], [4.93, 7.12, 2.65], [9.63, 3.68, 4.13], [5.58, 8.24, 10.53], [5.02, 1.83, 6.93], [9.32, 1.23, 8.77], [5.24, 10.29, 4.93], [3.62, 2.84, 0.33], [10.0, 5.36, 1.79]], "Zn": [[9.01, 2.39, 7.28], [10.65, 1.61, 1.32], [7.59, 9.6, 0.67], [8.48, 1.31, 10.45], [8.74, 4.31, 0.32], [3.32, 3.78, 4.96], [1.1, 2.82, 6.81], [3.07, 9.62, 2.91], [5.92, 3.86, 4.17], [9.72, 8.25, 8.81], [3.92, 6.14, 7.94], [9.51, 0.44, 5.32]]}}, "density": {"method": "The volume that VASP's r²SCAN+rVV10 gave after the learned potential's quench.", "known_error": "It was 4% from the measured density (root mean square) in 45 oxide glasses and dense films.", "g_per_cm3": 5.61}, "thermal_conductivity": {"method": "Calculated by the harmonic theory of Allen and Feldman, in r²SCAN+rVV10 without spin, by our plane-wave PAW DFT code. That relaxed the cell's atoms again at its volume, to 0.003 eV/Å, and found its force constants by perturbation theory, at 500 eV and Γ. They were interpolated to 4×4×4 wavevectors, with the long-ranged forces of the Born charges. A mode's diffusivity sums its couplings to the others by the heat flux, and we gave that sum's delta function a Gaussian's standard deviation of 1.1 meV, which is four spacings of the lower half of the modes. The modes have Bose–Einstein statistics, and the structure is frozen at every temperature. Anharmonicity, the long free paths of sound waves, any electrons' heat and a film's interfaces are left out.", "known_error": "It usually reads low, and it failed its check on films. For about 55 bulk oxide glasses at room temperature, it gave a median 0.8 of the measured value, and 0.65 to 1.1 for eight in ten. About a quarter of those were measured as diffusivities, which we multiplied by our own heat capacities. For 19 oxide and nitride films the median was 0.8 too, but that range was 0.5 to 1.6, and it predicted the changes between one laboratory's films no better than assuming none. In–Zn and In–Ga–Zn oxides read 0.45 to 0.75, and no oxide of Hf or Zr could be checked. Other temperatures are nearly unchecked, and the cold values can be much lower still, as Si₃N₄'s was at 100 K.", "at_300_k_w_per_m_k": 0.792, "along_x_y_and_z_at_300_k_w_per_m_k": [0.738, 0.8, 0.838], "by_temperature_w_per_m_k": {"100 K": 0.409, "150 K": 0.561, "200 K": 0.667, "250 K": 0.74, "300 K": 0.792, "400 K": 0.855, "500 K": 0.89, "600 K": 0.911}}, "dielectric_response": {"method": "Perturbation theory in r²SCAN+rVV10 by our DFT code, on a shifted 2×2×2 mesh, with the ions' part from the harmonic modes at Γ. One soft mode can dominate that part in a cell.", "known_error": "These weren't themselves checked against measurements. In 356 oxide cells both constants were a median 2% above those of a method in VASP, whose static constant erred by about 25% against measured oxides. That one was 1.6 to 1.8 times too high for five of nine films with much La or Zr, and only 0.4 to 0.6 of the four highest measured constants, those of Nb₂O₅, SrTa₂O₆, LaLuO₃ and a bismuth borate.", "electronic_dielectric_constant": 3.56, "static_dielectric_constant": 11.5, "mean_born_charges_e": {"Ga": 2.81, "Hf": 4.65, "Mg": 2.03, "O": -2.08, "Zn": 2.05}}, "notes_on_the_results": {"remarks": ["1 of the 6 melts showed Bragg peaks at first, and ended amorphous only when cooled again, faster."]}, "run_times": ["r²SCAN+rVV10 relaxation, perturbation theory with a field and Allen–Feldman sums in our DFT code (97 atoms): 591 s on 16 vCPUs (AMD EPYC)."]}